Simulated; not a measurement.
{"material": "amorphous SiO₂/largely crystalline HfO₂ with an oxide layer of 75% Lu and 25% Ga", "family": "dipole layers between amorphous silica and largely crystalline hafnia", "design": {"dopant": "Ga", "codopant": "Lu", "share": 75}, "added_cations_1e14_per_cm2": {"Ga": 1.81, "Lu": 5.44}, "method": "Learned potentials made this structure. NEP89 quenched the two films, and PET-MAD relaxed them, and then, with every mass set to 25 u, melted the middle of the stack at 5000 K, held it at 3200 K for 4.5 ps, cooled it to 1400 K in 9 ps and then to 100 K, and relaxed it. r²SCAN at 500 eV (PAW, Γ point, dipole correction) then relaxed it for up to 12 steps, towards 0.12 eV/Å. Atoms tagged 0 stayed where the potentials put them, and those tagged 2 moved as one body. The undoped stacks' and crystalline oxides' values were calculated beforehand in the DFT code, with the same PAW files. A threshold shift is the vacuum step of a blank, which is the same stack with a layer of HfO₂, less this stack's.", "check_against_measurements": "This method missed its check: for six elements, differences between mean shifts were 0.32 V off, where 0.25 was allowed and predicting no change gives 0.44. That supports a large change's direction, and not its size. The other quantities are unchecked. No measured shift was compared for Ga. No measured shift was compared for Lu.", "limits": "There is no silicon channel, gate metal or fixed charge, and the layer was put at the interface by hand. The potentials have no explicit long-range electrostatics. PET-MAD's energies favour large dipoles more than r²SCAN's do, so it probably exaggerates differences between layers. The slab's free faces can set its gap. The melt's height is fixed by an assumed volume for each oxide, which the added thickness mostly repeats.", "note": "This is one small glass. Its step scatters from glass to glass by 0.6 to 1.2 V, depending on the layer, so only the mean of many is a prediction. A state's shares are as the DFT code divides it among the atoms, and another division would give other shares.", "zero_of_the_shifts": "The blank only adds HfO₂ to HfO₂, which should shift nothing, yet its vacuum step lies 0.26 ± 0.05 V from that of the stack with no layer, for an unknown cause. So the zero of these shifts is unsure by about that much, and those from the blank were mostly more negative than the measured ones. This layer's mean shift is negative from the blank and positive from the stack with no layer, so the calculation doesn't show which way it moves a threshold.", "threshold_shift_of_all_cells_V": {"mean": -0.138, "standard_error": 0.07, "cells": 128, "mean_from_the_stack_with_no_layer": 0.127}, "r2SCAN": {"vacuum_step_hafnia_less_silica_eV": -1.837, "slab_gap_eV": 3.466, "highest_filled_state_shares": {"Si": 0.02, "O": 0.9, "Hf": 0.01, "Lu": 0.08, "Ga": 0.0}, "lowest_empty_state_shares": {"Si": 0.0, "O": 0.4, "Hf": 0.58, "Lu": 0.02, "Ga": 0.0}, "threshold_shift_V": 0.211, "largest_force_left_eV_per_angstrom": 0.103, "dopants": {"Ga": {"effective_coordination_number": 3.9, "oxygen_bond_angstrom": 1.833, "share_of_its_oxygens_on_Si": 0.25, "share_of_its_oxygens_on_Hf": 0.5}, "Lu": {"effective_coordination_number": 5.02, "oxygen_bond_angstrom": 2.175, "share_of_its_oxygens_on_Si": 0.39, "share_of_its_oxygens_on_Hf": 0.61}}, "Si_O_Si_bridges": 41, "oxygens_on_one_Si": 15, "O_O_bonds": 0}, "structure_from_the_learned_potentials": {"cell_angstrom": [10.5, 10.5, 29.0], "elements": "Si Si O O Si O O Si O Si Si Si O O O O Si Si O O O O Si O O O O O Si O Si O O O O O Si O Si O Si O O O O O O O O O Si O Si Si Si Si O Si O O O O O Si Si O O O O O O Si O O O O O O Hf O O O O O Hf O O Hf O Hf O O Hf O O O Hf Hf O Hf Hf O O Hf O O O O Hf Hf O Hf Hf Hf O O O O Hf O O O O O O O Hf O Hf Hf O O Hf O O O O Hf Hf Hf O Hf O O O O Lu Ga O O O O Lu O Lu Lu O O Lu O Lu O O Ga", "tags": "10011110111001011101001010100101101010011100011111101000111000010011101011221221211222222111112112122221121222212121111222111111212221212121112211111111111111111111", "positions_angstrom": [[6.53, 3.489, 16.94], [10.06, 7.42, 6.37], [2.42, 7.739, 7.508], [3.905, 8.179, 9.8], [5.807, 3.684, 13.878], [0.778, 3.632, 9.505], [6.651, 4.302, 10.5], [6.4, 3.985, 6.916], [6.256, 8.602, 14.382], [1.291, 1.014, 12.444], [7.281, 0.721, 9.682], [7.18, 6.887, 6.063], [9.618, 8.591, 7.421], [4.354, 3.448, 14.572], [2.889, 2.609, 8.432], [0.965, 8.951, 9.773], [0.158, 4.79, 10.471], [7.868, 3.747, 9.613], [6.654, 5.325, 5.973], [0.113, 8.267, 12.197], [2.307, 5.9, 5.712], [6.117, 7.909, 5.333], [5.248, 4.714, 11.063], [0.992, 3.598, 6.906], [4.883, 6.25, 11.335], [8.722, 7.001, 5.504], [7.783, 0.187, 13.413], [6.251, 1.048, 8.48], [8.091, 9.01, 7.786], [4.922, 3.764, 12.302], [3.432, 8.661, 8.358], [1.676, 0.621, 10.85], [10.3, 1.594, 12.531], [0.709, 1.144, 8.353], [8.144, 2.132, 9.73], [4.889, 4.062, 7.485], [10.028, 7.863, 13.673], [2.571, 5.163, 8.187], [4.986, 8.916, 5.958], [0.327, 6.393, 10.158], [1.499, 10.49, 9.364], [9.964, 9.03, 14.856], [0.806, 8.001, 5.465], [0.138, 6.085, 7.13], [6.625, 2.439, 6.335], [4.044, 4.234, 10.084], [6.534, 0.591, 11.104], [8.046, 7.803, 16.092], [8.635, 7.146, 13.449], [9.083, 4.518, 10.316], [3.91, 7.54, 11.264], [2.778, 10.134, 8.351], [0.912, 7.737, 10.889], [1.266, 2.675, 8.241], [3.678, 4.028, 8.552], [6.469, 0.862, 6.855], [4.454, 8.53, 12.365], [4.879, 9.154, 13.793], [1.999, 4.634, 14.545], [7.447, 4.266, 8.115], [7.717, 10.283, 6.799], [4.834, 8.659, 7.564], [3.55, 8.438, 5.271], [6.465, 0.814, 12.715], [1.484, 5.181, 6.961], [7.299, 7.582, 7.549], [2.344, 7.188, 11.509], [7.982, 9.773, 9.263], [3.475, 5.593, 17.447], [5.354, 0.035, 5.93], [0.801, 4.607, 11.979], [2.321, 7.546, 5.893], [6.12, 9.53, 18.588], [1.244, 5.931, 18.775], [3.647, 4.305, 23.678], [6.092, 7.799, 23.726], [3.5, 9.572, 18.069], [6.412, 6.047, 21.914], [7.529, 0.799, 22.193], [2.572, 8.003, 19.988], [3.691, 6.044, 21.717], [2.71, 2.507, 18.269], [4.939, 4.635, 19.578], [8.946, 9.547, 21.717], [7.529, 4.298, 22.2], [8.9, 7.799, 23.674], [3.646, 0.8, 23.669], [2.28, 7.796, 22.195], [6.087, 0.794, 23.718], [1.066, 3.673, 18.671], [7.489, 4.395, 20.099], [2.5, 4.208, 20.123], [4.932, 0.532, 17.361], [9.346, 6.374, 17.787], [8.893, 0.801, 23.67], [3.331, 0.87, 16.033], [3.291, 6.042, 19.36], [10.194, 6.047, 23.302], [2.106, 0.505, 20.096], [2.28, 4.298, 22.2], [4.945, 9.545, 23.297], [6.411, 2.549, 21.911], [1.166, 9.548, 21.915], [9.827, 8.177, 16.938], [3.682, 8.88, 14.856], [6.091, 4.294, 23.729], [6.704, 2.404, 13.122], [8.939, 2.552, 21.717], [4.942, 6.046, 23.305], [2.277, 0.799, 22.198], [3.69, 2.555, 21.719], [6.5, 5.88, 19.166], [7.532, 7.797, 22.199], [4.105, 2.787, 19.616], [1.161, 6.046, 21.908], [9.995, 4.31, 19.792], [10.304, 8.485, 19.098], [5.021, 7.258, 19.508], [8.577, 2.727, 19.572], [8.898, 4.305, 23.675], [3.693, 9.545, 21.713], [1.16, 2.548, 21.908], [7.82, 0.938, 20.112], [7.802, 7.394, 19.957], [1.092, 3.997, 16.777], [8.808, 9.908, 17.404], [2.069, 9.855, 15.418], [9.122, 1.155, 15.51], [10.192, 9.546, 23.304], [9.909, 6.359, 19.636], [0.842, 7.795, 23.725], [0.836, 0.799, 23.727], [4.942, 2.547, 23.304], [0.514, 6.744, 14.415], [0.84, 4.295, 23.725], [6.604, 5.104, 17.317], [3.649, 7.798, 23.668], [1.597, 9.596, 18.893], [10.191, 2.548, 23.302], [7.745, 9.697, 15.238], [5.107, 0.24, 13.359], [4.536, 9.25, 19.749], [6.416, 9.546, 21.906], [8.939, 6.049, 21.717], [7.65, 2.732, 17.818], [5.097, 2.721, 17.367], [2.894, 3.976, 12.779], [9.854, 0.979, 17.094], [0.946, 0.028, 17.154], [6.37, 0.281, 16.139], [1.554, 10.36, 13.601], [10.208, 2.054, 18.542], [8.848, 2.262, 13.825], [9.259, 4.342, 14.324], [1.78, 6.011, 16.32], [8.086, 9.496, 19.365], [1.382, 8.11, 16.636], [4.83, 0.943, 19.489], [7.752, 5.94, 14.892], [2.368, 2.118, 12.881], [3.048, 3.028, 16.125], [6.81, 3.416, 15.353], [6.296, 5.205, 13.685], [0.32, 5.001, 13.764]]}, "structure_after_r2SCAN": {"cell_angstrom": [10.5, 10.5, 29.0], "elements": "Si Si O O Si O O Si O Si Si Si O O O O Si Si O O O O Si O O O O O Si O Si O O O O O Si O Si O Si O O O O O O O O O Si O Si Si Si Si O Si O O O O O Si Si O O O O O O Si O O O O O O Hf O O O O O Hf O O Hf O Hf O O Hf O O O Hf Hf O Hf Hf O O Hf O O O O Hf Hf O Hf Hf Hf O O O O Hf O O O O O O O Hf O Hf Hf O O Hf O O O O Hf Hf Hf O Hf O O O O Lu Ga O O O O Lu O Lu Lu O O Lu O Lu O O Ga", "tags": "10011110111001011101001010100101101010011100011111101000111000010011101011221221211222222111112112122221121222212121111222111111212221212121112211111111111111111111", "positions_angstrom": [[6.433, 3.196, 16.809], [10.06, 7.42, 6.37], [2.42, 7.739, 7.508], [3.903, 8.172, 9.792], [5.734, 3.588, 13.809], [0.741, 3.609, 9.48], [6.603, 4.335, 10.491], [6.4, 3.985, 6.916], [6.242, 8.524, 14.141], [1.286, 0.865, 12.421], [7.262, 0.698, 9.677], [7.18, 6.887, 6.063], [9.618, 8.591, 7.421], [4.281, 3.361, 14.513], [2.889, 2.609, 8.432], [0.911, 8.93, 9.682], [0.112, 4.768, 10.413], [7.815, 3.743, 9.626], [6.654, 5.325, 5.973], [-0.03, 8.187, 12.04], [2.307, 5.9, 5.712], [6.117, 7.909, 5.333], [5.204, 4.743, 11.071], [0.992, 3.598, 6.906], [4.84, 6.275, 11.357], [8.722, 7.001, 5.504], [7.712, 0.143, 13.3], [6.251, 1.048, 8.48], [8.091, 9.01, 7.786], [4.841, 3.749, 12.261], [3.432, 8.661, 8.358], [1.67, 0.544, 10.824], [10.316, 1.498, 12.516], [0.709, 1.144, 8.353], [8.087, 2.128, 9.787], [4.889, 4.062, 7.485], [9.938, 7.721, 13.506], [2.571, 5.163, 8.187], [4.986, 8.916, 5.958], [0.266, 6.347, 10.034], [1.476, 10.466, 9.326], [9.842, 8.892, 14.684], [0.806, 8.001, 5.465], [0.138, 6.085, 7.13], [6.625, 2.439, 6.335], [4.015, 4.275, 10.074], [6.426, 0.502, 11.033], [7.935, 7.691, 15.982], [8.59, 6.914, 13.341], [9.039, 4.489, 10.332], [3.81, 7.514, 11.24], [2.778, 10.134, 8.351], [0.831, 7.695, 10.761], [1.266, 2.675, 8.241], [3.678, 4.028, 8.552], [6.469, 0.862, 6.855], [4.202, 8.524, 12.38], [4.825, 9.122, 13.729], [1.814, 4.443, 14.535], [7.447, 4.266, 8.115], [7.717, 10.283, 6.799], [4.834, 8.659, 7.564], [3.55, 8.438, 5.271], [6.378, 0.76, 12.628], [1.484, 5.181, 6.961], [7.299, 7.582, 7.549], [2.245, 7.136, 11.392], [7.995, 9.774, 9.257], [3.154, 5.082, 17.27], [5.354, 0.035, 5.93], [0.774, 4.565, 11.904], [2.321, 7.546, 5.893], [5.923, 9.184, 18.373], [1.088, 5.617, 18.701], [3.477, 3.955, 23.496], [5.922, 7.449, 23.544], [3.297, 9.308, 17.875], [6.242, 5.697, 21.732], [7.359, 0.449, 22.012], [2.384, 7.684, 19.797], [3.521, 5.694, 21.536], [2.559, 2.171, 18.118], [4.718, 4.306, 19.433], [8.776, 9.197, 21.535], [7.359, 3.948, 22.018], [8.73, 7.45, 23.492], [3.476, 0.45, 23.487], [2.11, 7.446, 22.013], [5.917, 0.445, 23.537], [0.878, 3.267, 18.571], [7.246, 3.985, 19.947], [2.314, 3.86, 19.973], [4.73, 0.273, 17.152], [9.565, 6.127, 17.266], [8.723, 0.451, 23.488], [3.114, 0.754, 15.925], [3.106, 5.69, 19.176], [10.024, 5.697, 23.121], [1.974, 0.178, 19.928], [2.11, 3.948, 22.018], [4.775, 9.195, 23.115], [6.241, 2.199, 21.729], [0.996, 9.198, 21.734], [9.77, 8.106, 16.686], [3.77, 8.869, 14.935], [5.921, 3.944, 23.547], [6.62, 2.354, 12.974], [8.769, 2.202, 21.535], [4.772, 5.696, 23.123], [2.107, 0.449, 22.016], [3.52, 2.205, 21.537], [6.272, 5.529, 19.084], [7.362, 7.447, 22.017], [3.932, 2.442, 19.456], [0.991, 5.697, 21.726], [9.707, 4.037, 19.47], [10.089, 8.199, 18.883], [4.807, 6.931, 19.286], [8.381, 2.368, 19.417], [8.728, 3.955, 23.493], [3.523, 9.195, 21.531], [0.99, 2.198, 21.726], [7.611, 0.579, 19.94], [7.679, 6.996, 19.656], [0.797, 3.581, 16.704], [8.618, 9.763, 17.244], [2.017, 9.656, 15.328], [9.038, 1.002, 15.376], [10.022, 9.196, 23.122], [9.717, 6.059, 19.26], [0.672, 7.445, 23.543], [0.666, 0.449, 23.545], [4.772, 2.198, 23.122], [0.48, 6.655, 14.249], [0.67, 3.945, 23.544], [6.509, 4.8, 17.249], [3.479, 7.448, 23.486], [1.421, 9.269, 18.737], [10.021, 2.198, 23.12], [7.641, 9.594, 15.097], [5.03, 0.207, 13.301], [4.342, 8.95, 19.528], [6.246, 9.196, 21.724], [8.769, 5.699, 21.535], [7.588, 2.412, 17.616], [5.002, 2.455, 17.26], [2.804, 3.828, 12.763], [9.707, 0.79, 16.975], [0.706, -0.325, 17.001], [6.222, 0.127, 15.986], [1.516, 10.134, 13.501], [10.088, 1.639, 18.553], [8.78, 2.155, 13.721], [9.206, 4.215, 14.273], [1.322, 5.706, 16.326], [7.88, 9.165, 19.129], [1.341, 7.87, 16.518], [4.67, 0.612, 19.294], [7.738, 5.78, 14.877], [2.383, 1.93, 12.896], [2.928, 2.963, 16.045], [6.734, 3.191, 15.234], [6.251, 5.106, 13.676], [0.214, 4.914, 13.644]]}, "run_times": ["melt and quench of 2 cells with the learned potential PET-MAD, 64 runs (164 atoms): 2,304 to 6,166 s each on 4 vCPUs (AMD EPYC, Intel Xeon).", "r²SCAN relaxation, 128 runs (164 atoms): 111 to 1,505 s each on 16 vCPUs (AMD EPYC, Intel Xeon).", "HSE06 single point, 4 runs (164 atoms): 470 to 1,416 s each on 16 vCPUs (AMD EPYC, Intel Xeon)."]}